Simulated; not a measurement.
{"series": "Ions by the loss of F from RuHₙF2, in the gas", "what_changes": "the number of H ligands, n", "about": "These values are gathered from the members' own records, and the series may have further members that aren't given here. A pair of members is compared in the methods that have both. The methods disagree on it if two put it in opposite orders, each by more than any stated margin, and it's otherwise too close to tell if one is within that margin. Signs are counted likewise. A percentage is null where the mean size is within the margin. Agreement between methods doesn't show that they're right.", "quantities": [{"quantity": "the threshold at 0 K of dissociative attachment, with the electron on what is lost, in eV", "methods_and_checks": ["A threshold is the least energy that an electron has to bring for the parts at rest, with no barrier or resonance calculated, and a negative one means that the step gives out energy. Single points in PySCF, in a triple-zeta basis with diffuse functions (quadruple zeta for CCSD(T)), on ωB97X-D3(BJ) structures, with a shared spin–orbit shift and, unless the value is vertical, zero-point energy. A member may never have been made. Each ion has the lowest form that any start reached. Other isomers weren't searched for, and may lie lower. Thresholds of attachment aren't checked against measurements."], "members": [{"member": "e⁻ + RuF2 → RuF + F⁻", "ωB97M-V": 1.7, "PBE0-D3(BJ)": 1.93, "r²SCAN-D4": 2.15, "B2GP-PLYP-D3(BJ)": 1.83, "CCSD(T)": 2.0}, {"member": "e⁻ + RuHF2 → RuHF + F⁻", "note": "The triplet of RuHF lies too close to its quintet to be sure of its spin.", "ωB97M-V": 1.46, "PBE0-D3(BJ)": 1.53, "r²SCAN-D4": 1.77, "B2GP-PLYP-D3(BJ)": 1.42, "CCSD(T)": 1.44}, {"member": "e⁻ + RuH2F2 → RuH2F + F⁻", "note": "The methods disagree on the spin of RuH2F: in CCSD(T) the quartet, at the anion's structure, is 0.06 eV below the relaxed doublet that is given, in electronic energy. One start of RuH2F rearranged or fell apart, and ended 0.3 eV lower in the search's def2-SVP. The values are for the intact form.", "ωB97M-V": 1.39, "PBE0-D3(BJ)": 1.59, "r²SCAN-D4": 1.82, "B2GP-PLYP-D3(BJ)": 1.51, "CCSD(T)": 1.57}], "agreement": {"margin": 0.05, "all methods": {"on_each_member's_sign": {"agree": 3, "disagree": 0}, "on_each_pair's_order": {"agree": 2, "disagree": 1}}, "PBE0-D3(BJ) against ωB97M-V": {"on_each_member's_sign": {"agree": 3, "disagree": 0}, "on_each_pair's_order": {"agree": 2, "disagree": 1}, "mean_difference": 0.167, "mean_absolute_difference_as_percent_of_the_mean_size": 11.0, "mean_absolute_difference_in_changes_between_members_as_percent_of_their_mean_size": 51.6}, "r²SCAN-D4 against ωB97M-V": {"on_each_member's_sign": {"agree": 3, "disagree": 0}, "on_each_pair's_order": {"agree": 2, "disagree": 0, "too_close_to_tell": 1}, "mean_difference": 0.397, "mean_absolute_difference_as_percent_of_the_mean_size": 26.2, "mean_absolute_difference_in_changes_between_members_as_percent_of_their_mean_size": 45.2}, "B2GP-PLYP-D3(BJ) against ωB97M-V": {"on_each_member's_sign": {"agree": 3, "disagree": 0}, "on_each_pair's_order": {"agree": 2, "disagree": 1}, "mean_difference": 0.07, "mean_absolute_difference_as_percent_of_the_mean_size": 6.4, "mean_absolute_difference_in_changes_between_members_as_percent_of_their_mean_size": 54.8}, "CCSD(T) against ωB97M-V": {"on_each_member's_sign": {"agree": 3, "disagree": 0}, "on_each_pair's_order": {"agree": 2, "disagree": 1}, "mean_difference": 0.153, "mean_absolute_difference_as_percent_of_the_mean_size": 11.0, "mean_absolute_difference_in_changes_between_members_as_percent_of_their_mean_size": 103.2}}}, {"quantity": "the threshold at 0 K of dissociative ionisation, in eV", "methods_and_checks": ["A threshold is the least energy that an electron has to bring for the parts at rest, with no barrier or resonance calculated, and a negative one means that the step gives out energy. Single points in PySCF, in a triple-zeta basis with diffuse functions (quadruple zeta for CCSD(T)), on ωB97X-D3(BJ) structures, with a shared spin–orbit shift and, unless the value is vertical, zero-point energy. A member may never have been made. Each ion has the lowest form that any start reached. Other isomers weren't searched for, and may lie lower. The check that follows covers only the members that are marked as within it. On 16 measured thresholds of dissociative ionisation (of halomethanes, three hydrides and three carbonyls), ωB97M-V is off by a mean of 0.25 eV (2.1%), which passes the limit of 3% that was set beforehand, as do its trends."], "members": [{"member": "e⁻ + RuF2 → RuF⁺ + F + 2 e⁻", "ωB97M-V": 13.35, "PBE0-D3(BJ)": 13.36, "r²SCAN-D4": 13.6, "B2GP-PLYP-D3(BJ)": 13.4, "CCSD(T)": 13.48}, {"member": "e⁻ + RuHF2 → RuHF⁺ + F + 2 e⁻", "ωB97M-V": 13.69, "PBE0-D3(BJ)": 13.66, "r²SCAN-D4": 13.88, "B2GP-PLYP-D3(BJ)": 13.72, "CCSD(T)": 13.77}, {"member": "e⁻ + RuH2F2 → RuH2F⁺ (rearranged) + F + 2 e⁻", "note": "RuH2F⁺ has 1 new H–H contact at a bonding distance (0.77 Å). So this value isn't comparable with an intact ion's.", "ωB97M-V": 13.07, "PBE0-D3(BJ)": 13.09, "r²SCAN-D4": 13.56, "B2GP-PLYP-D3(BJ)": 13.05, "CCSD(T)": 13.15}], "agreement": {"margin": 0.05, "all methods": {"on_each_member's_sign": {"agree": 3, "disagree": 0}, "on_each_pair's_order": {"agree": 2, "disagree": 0, "too_close_to_tell": 1}}, "PBE0-D3(BJ) against ωB97M-V": {"on_each_member's_sign": {"agree": 3, "disagree": 0}, "on_each_pair's_order": {"agree": 3, "disagree": 0}, "mean_difference": 0.0, "mean_absolute_difference_as_percent_of_the_mean_size": 0.1, "mean_absolute_difference_in_changes_between_members_as_percent_of_their_mean_size": 8.1}, "r²SCAN-D4 against ωB97M-V": {"on_each_member's_sign": {"agree": 3, "disagree": 0}, "on_each_pair's_order": {"agree": 2, "disagree": 0, "too_close_to_tell": 1}, "mean_difference": 0.31, "mean_absolute_difference_as_percent_of_the_mean_size": 2.3, "mean_absolute_difference_in_changes_between_members_as_percent_of_their_mean_size": 48.4}, "B2GP-PLYP-D3(BJ) against ωB97M-V": {"on_each_member's_sign": {"agree": 3, "disagree": 0}, "on_each_pair's_order": {"agree": 3, "disagree": 0}, "mean_difference": 0.02, "mean_absolute_difference_as_percent_of_the_mean_size": 0.2, "mean_absolute_difference_in_changes_between_members_as_percent_of_their_mean_size": 11.3}, "CCSD(T) against ωB97M-V": {"on_each_member's_sign": {"agree": 3, "disagree": 0}, "on_each_pair's_order": {"agree": 3, "disagree": 0}, "mean_difference": 0.0967, "mean_absolute_difference_as_percent_of_the_mean_size": 0.7, "mean_absolute_difference_in_changes_between_members_as_percent_of_their_mean_size": 8.1}}}, {"quantity": "the threshold at 0 K of dissociative attachment, with the electron on what remains, in eV", "methods_and_checks": ["A threshold is the least energy that an electron has to bring for the parts at rest, with no barrier or resonance calculated, and a negative one means that the step gives out energy. Single points in PySCF, in a triple-zeta basis with diffuse functions (quadruple zeta for CCSD(T)), on ωB97X-D3(BJ) structures, with a shared spin–orbit shift and, unless the value is vertical, zero-point energy. A member may never have been made. Each ion has the lowest form that any start reached. Other isomers weren't searched for, and may lie lower. Thresholds of attachment aren't checked against measurements."], "members": [{"member": "e⁻ + RuF2 → RuF⁻ + F", "ωB97M-V": 3.91, "PBE0-D3(BJ)": 3.9, "r²SCAN-D4": 3.99, "B2GP-PLYP-D3(BJ)": 3.86, "CCSD(T)": 3.77}, {"member": "e⁻ + RuHF2 → RuHF⁻ + F", "ωB97M-V": 2.83, "PBE0-D3(BJ)": 3.0, "r²SCAN-D4": 3.28, "B2GP-PLYP-D3(BJ)": 2.85, "CCSD(T)": 2.88}, {"member": "e⁻ + RuH2F2 → RuH2F⁻ + F", "ωB97M-V": 2.65, "PBE0-D3(BJ)": 2.79, "r²SCAN-D4": 3.08, "B2GP-PLYP-D3(BJ)": 2.69, "CCSD(T)": 2.72}], "agreement": {"margin": 0.05, "all methods": {"on_each_member's_sign": {"agree": 3, "disagree": 0}, "on_each_pair's_order": {"agree": 3, "disagree": 0}}, "PBE0-D3(BJ) against ωB97M-V": {"on_each_member's_sign": {"agree": 3, "disagree": 0}, "on_each_pair's_order": {"agree": 3, "disagree": 0}, "mean_difference": 0.1, "mean_absolute_difference_as_percent_of_the_mean_size": 3.4, "mean_absolute_difference_in_changes_between_members_as_percent_of_their_mean_size": 14.3}, "r²SCAN-D4 against ωB97M-V": {"on_each_member's_sign": {"agree": 3, "disagree": 0}, "on_each_pair's_order": {"agree": 3, "disagree": 0}, "mean_difference": 0.32, "mean_absolute_difference_as_percent_of_the_mean_size": 10.2, "mean_absolute_difference_in_changes_between_members_as_percent_of_their_mean_size": 29.4}, "B2GP-PLYP-D3(BJ) against ωB97M-V": {"on_each_member's_sign": {"agree": 3, "disagree": 0}, "on_each_pair's_order": {"agree": 3, "disagree": 0}, "mean_difference": 0.00333, "mean_absolute_difference_as_percent_of_the_mean_size": 1.2, "mean_absolute_difference_in_changes_between_members_as_percent_of_their_mean_size": 7.1}, "CCSD(T) against ωB97M-V": {"on_each_member's_sign": {"agree": 3, "disagree": 0}, "on_each_pair's_order": {"agree": 3, "disagree": 0}, "mean_difference": -0.00667, "mean_absolute_difference_as_percent_of_the_mean_size": 2.8, "mean_absolute_difference_in_changes_between_members_as_percent_of_their_mean_size": 16.7}}}]}